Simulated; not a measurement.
{"property": "capture of carriers at a defect's level", "host": "α-quartz SiO₂", "formula": "SiO2", "space_group": "P3_221", "defect": "C on a site of O next to N on a site of O", "symbol": "C_O–N_O", "level": "(-2/-3)", "series": ["Capture at the levels of C_O–N_O in α-quartz SiO₂", "Capture at the (-2/-3) level of C_O in α-quartz SiO₂, alone and with a neighbouring defect", "Capture at the (-2/-3) level of N_O in α-quartz SiO₂, alone and with a neighbouring defect"], "method": "Every value is calculated by DFT, and not measured, in our plane-wave PAW DFT code. Each is under its method's name: the screened hybrid HSE06; DD-r²SCAN, which is r²SCAN with a share of 1/ε∞ = 0.417 of unscreened exact exchange; the middle-range hybrid HISS; or plain r²SCAN, whose gap is too narrow. The cell has 144 sites, on r²SCAN's lattice, with one mean-value k-point and smooth cutoffs centred on 510 eV (HSE06 and HISS) and 540 eV (DD-r²SCAN and r²SCAN). Each charge's start came from a search of many sites, shapes and spins in r²SCAN and HSE06, on an earlier build. HSE06 relaxed those starts. To find two states that a downhill path joins, one charge's structure is then given the other charge and relaxed. Each method relaxed both states at those spins, and followed each along the line through the minima, with closed shells kept unpolarised. Lower electronic states were searched for at both minima's structures, and not at the other points. The points take a looser SCF tolerance than the default, which moved a test's energy by under 0.2 meV. Where the carrier leaves its orbital on the defect, the difference of the two curves is extended as a straight line. Levels have Kumagai and Oba's correction (Phys. Rev. B 89, 195205), and count from that method's own band edges. The ions beyond the cell are added, as a second vibration that a point charge displaces, to the relaxation energies, Huang–Rhys factors, light, barriers and cross-sections. Cross-sections follow Alkauskas, Yan and Van de Walle (Phys. Rev. B 90, 075202), on each method's anharmonic curves. All take HSE06's electron–phonon coupling with the bands within 26 meV of the edge, uncorrected for the cell's charge, and a point charge's Sommerfeld factor at HSE06's harmonic mean mass. That analysis is by our own code. There is no spin–orbit coupling, dispersion term, vibrational entropy or narrowing of the gap by vibrations.", "lab_check": {"result": "This kind missed most of the marks that were set before it was compared with measurements. Only its levels passed. The figures are HSE06's, mostly for Si, Ge and GaN, and no gate oxide or silicon nitride was checked.", "levels": "Passed in HSE06 and DD-r²SCAN, and missed in the other two. 55 of 57 were found, and missed by 0.13 eV on average (10% of the gap), and by up to 0.67. DD-r²SCAN's missed by 0.13, HISS's by 0.18 and r²SCAN's by 0.28. Differences within a host missed by 0.14 eV, which is 90% of their mean size, though those over 0.2 eV had the right sign in 93% of pairs. The only three in oxides (Ga₂O₃ and ZnO) were all about 0.4 eV too shallow (34 to 71% of their depth). HSE06's gaps of GaN and AlN are 8% too narrow, and the other hybrids' 5 to 16% too wide. Oxides' gaps may be further off.", "relaxation_energies": "Missed. 20 were too large by 0.17 eV on average (53% of the measured mean), as an offset and not a factor, and the other hybrids' were larger still. In GaN about 0.07 eV of that comes from how the measured ones are defined. Changes within a host were good to 28%, and those over 0.1 eV had the right sign in 96% of pairs. Ten phonon energies were 37% too low, largely as they leave out the ions beyond the cell.", "light": "Missed. All 16 energies were too low, by 0.45 eV on average (17%; DD-r²SCAN's missed by 12% and HISS's by 11%) and by up to 1.3 in ZnO, though changes over 0.2 eV within a host all had the right sign. Ten widths in GaN were within 11% on average, but their order was unreliable.", "cross_sections": "Missed badly. 30 of 44 got a value. The 16 that release under three times their relaxation energy were off by a median factor of 10, and by up to 10⁵. The other 14 were off by a median factor of about 6,000, and by up to 10¹⁰ or more, nearly all too low, as were all 7 at attractive centres.", "barriers": "Missed. The cross-sections' own had a value for only 11, which missed by 0.02 eV on average, or as much as their size. Of the 16 classical barriers on the curves, 8 were under 0.1 eV, and the rest were 0.12 to 2.3 eV. So a high barrier or a small cross-section here doesn't show that the real capture is slow."}, "known_error": "A random sample, of 69 levels of 25 defects, was repeated in HSE06 in a cell about twice as large, at one k-point. In gaps over 2 eV the levels moved by 0.3% of the gap on average, the relaxation energies by 1.5% of their mean and the barriers by 5% of theirs. In narrower gaps those were 1.3%, 7% and 27%, the last mostly in a few cases. Cross-sections typically moved under twofold, but at worst by over 10⁵ (in Ge). By the later, fuller set of those repeats, about one in nine distances between the minima, and one in seven Huang–Rhys factors, moved by 10% or more. Searching 26 crossings in all coordinates changed their barriers by about 20% of their mean, and lowered 5 by over 0.1 eV. In a small cell, VASP's HSE06 repeated 172 sums of the two relaxation energies to 0.3% of their mean in the wider gaps, and to 0.5% in the narrower. In one more it ended in another electronic state, and was 55% higher. A barrier that rests on an extended curve is rough. Searching 61 defects again, with three times the random moves, found a lower state at 7 of their 183 stable charges (4%).", "definitions": "Q is the mass-weighted distance along the straight line from the higher charge's minimum (x = 0) to the lower's (x = 1). A charge's relaxation energy is its energy at the other's structure above its own minimum. Its phonon energy is from the cell's curvature along Q about that minimum, and its Huang–Rhys factor counts the phonons in its relaxation. A barrier on the curves is the least classical energy at which the two states meet, with the carrier at its band's edge. Tunnelling or a crossing off the line can make a real activation energy far lower, and a repulsive centre's field adds to it. Marcus's is (released − λ)²/4λ, for the mean relaxation energy λ, where the two are within twofold. A capture is inverted if it releases more than the final charge's relaxation energy. Light's energies are vertical ones, between the level and that band's edge. They're given where they lie in the gap and both charges keep the carrier on the defect, and don't show that it glows. A width is at half height, for a Gaussian. It takes one vibration along the line for all those in the cell, and so is narrower than they would give wherever soft and stiff ones both take part. A cross-section is for direct capture by many phonons alone, into one final structure, and is the coefficient over √(3kT/m), with the density-of-states mass. It leaves out capture through excited or hydrogen-like states, other vibrations, Auger capture and light, so a real one can be far larger. The carrier is taken to be in its band, though many oxides trap holes by themselves. A host's atom between the sites, with an empty site beside it, has sometimes just swung aside by about 1 Å, with its bonds whole. A small v is a vacancy.", "notes_with_values_in_HSE06_unless_they_name_another_method": ["Some of these results are doubtful; see the notes after them."], "band_gap_eV": {"HSE06": 7.82, "DD-r²SCAN": 10.58, "HISS": 8.97, "r²SCAN": 6.61}, "level_above_valence_band_eV": {"HSE06": 6.2, "DD-r²SCAN": 8.25, "HISS": 7.11, "r²SCAN": 5.36}, "distance_between_the_minima_u½Å": {"HSE06": 8.59, "DD-r²SCAN": 8.98, "HISS": 8.82, "r²SCAN": 8.56}, "longest_move_of_an_atom_Å": {"HSE06": 1.34, "DD-r²SCAN": 1.38, "HISS": 1.36, "r²SCAN": 1.34}, "part_of_each_relaxation_energy_from_ions_beyond_the_cell_eV": 0.33, "states": [{"charge": -2, "net_spin_μB": 1, "structure_in_HSE06": "One C lies 0.35 Å from a 2-fold site of O, with 2 Si at 1.74 to 1.75 Å. One N lies on a 2-fold site of O, with 2 Si at 1.61 to 1.62 Å. Those two atoms are 3.34 Å apart.", "relaxation_energy_eV": {"HSE06": 1.49, "DD-r²SCAN": 1.76, "HISS": 1.67, "r²SCAN": 1.37}, "phonon_energy_meV": {"HSE06": 76, "DD-r²SCAN": 77, "HISS": 76, "r²SCAN": 75}, "Huang_Rhys_factor": {"HSE06": 18.0, "DD-r²SCAN": 21.0, "HISS": 20.0, "r²SCAN": 16.0}}, {"charge": -3, "net_spin_μB": 0, "structure_in_HSE06": "One Si lies between the sites, with 3 O at 1.62 to 1.65 Å and 1 C at 1.78 Å. One C lies 0.42 Å from a 2-fold site of O, with 3 Si at 1.75 to 1.78 Å. One N lies on a 2-fold site of O, with 2 Si at 1.60 to 1.61 Å. A 4-fold site of Si is empty, 1.42 Å from the Si, 3.20 Å from the C and 5.23 Å from the N.", "relaxation_energy_eV": {"HSE06": 2.59, "DD-r²SCAN": 2.59, "HISS": 2.65, "r²SCAN": 2.51}, "phonon_energy_meV": {"HSE06": 62, "DD-r²SCAN": 64, "HISS": 63, "r²SCAN": 62}, "Huang_Rhys_factor": {"HSE06": 39.0, "DD-r²SCAN": 38.0, "HISS": 39.0, "r²SCAN": 38.0}}], "electron_capture": {"reaction": "C_O–N_O(-2) + e⁻ → C_O–N_O(-3)", "centre": "repulsive", "energy_released_eV": {"HSE06": 1.62, "DD-r²SCAN": 2.33, "HISS": 1.86, "r²SCAN": 1.25}, "barrier_on_the_curves_eV": {"DD-r²SCAN": 0.05}, "Marcus's_barrier_eV": {"HSE06": 0.02, "DD-r²SCAN": 0.0, "HISS": 0.01, "r²SCAN": 0.06}, "absorbed_light_that_frees_the_carrier_eV": {"HSE06": 3.1, "DD-r²SCAN": 4.08, "HISS": 3.53, "r²SCAN": 2.62}, "doubts_on_the_cross_section": "A point charge overstates the repulsion of so heavy or weakly screened a carrier.", "direct_multiphonon_cross_section_at_300_K_cm²": {"HSE06": "under 1e-24", "DD-r²SCAN": 9.6e-24, "HISS": "under 1e-24", "r²SCAN": "under 1e-24"}, "in_HSE06": {"coupling_eV_per_u½Å": 0.0035, "coupling_taken_at": "C_O–N_O(-3)", "Sommerfeld_factor_at_300_K": 1.3e-08}}, "hole_capture": {"reaction": "C_O–N_O(-3) + h⁺ → C_O–N_O(-2)", "centre": "attractive", "energy_released_eV": {"HSE06": 6.2, "DD-r²SCAN": 8.25, "HISS": 7.11, "r²SCAN": 5.36}, "barrier_rests_on_an_extended_curve_in": "HSE06, DD-r²SCAN and HISS", "barrier_on_the_curves_eV": {"HSE06": "over 2.5", "DD-r²SCAN": "over 2.5", "HISS": "over 2.5", "r²SCAN": "not found, as too few points count"}, "Marcus's_barrier_eV": {"HSE06": 2.13, "DD-r²SCAN": "over 2.5", "HISS": "over 2.5", "r²SCAN": 1.51}, "emitted_light_eV": {"HSE06": 4.72, "DD-r²SCAN": 6.5, "HISS": 5.44, "r²SCAN": 3.99}, "its_width_at_0_K_eV": {"HSE06": 0.54, "DD-r²SCAN": 0.55, "HISS": 0.55, "r²SCAN": 0.52}, "doubts_on_the_cross_section": "In HSE06 the capture releases over three times its relaxation energy, where one vibration gives far too little, and other routes usually take over. An attractive centre often captures much faster through its hydrogen-like states.", "direct_multiphonon_cross_section_at_300_K_cm²": {"HSE06": "under 1e-24", "DD-r²SCAN": "under 1e-24", "HISS": "under 1e-24"}, "in_HSE06": {"coupling_eV_per_u½Å": 0.0055, "coupling_taken_at": "C_O–N_O(-2)", "Sommerfeld_factor_at_300_K": 190.0}}, "agreement_between_methods": {"the_level_lies": {"in the gap's upper half": "HSE06, DD-r²SCAN, HISS and r²SCAN"}, "the_lower_barrier_on_the_curves_is": {"the electron's": "HSE06, DD-r²SCAN and HISS"}, "the_electron's_capture_is": {"not inverted": "HSE06, DD-r²SCAN, HISS and r²SCAN"}, "the_hole's_capture_is": {"inverted": "HSE06, DD-r²SCAN, HISS and r²SCAN"}, "range_of_λ_among_the_hybrids_as_percent_of_its_mean": 7}, "atoms_in_HSE06": {"orbital_that_takes_the_carrier": "By Löwdin's projections at x = 0.5 and one k-point, which can make like atoms differ, it has 74% on C1 (mostly p), 6% on Si3 (mostly p) and 6% on Si4 (mostly p), and 0% on the half of the atoms that is furthest from the defect.", "bonds_and_near_distances_that_change_most_Å_from_-2_to_-3": ["Si5–O2 1.636 → 3.212", "Si5–C1 3.199 → 1.780", "O2–Si6 1.598 → 1.528", "O5–Si6 1.615 → 1.672", "Si6–O3 1.613 → 1.667", "Si6–O4 1.612 → 1.655"], "columns": "atom | place at x = 0, in Å from the defect's middle | move to x = 1, in Å | moments at x = 0 and 1, in μB | Bader charges likewise", "nearest_atoms": ["C1 | 1.43 0.71 -0.49 | 0.02 0.06 0.06 | 0.65 0.00 | -2.15 -2.88", "N1 | -1.43 -0.71 0.49 | -0.08 -0.04 0.10 | 0.02 0.00 | -2.33 -2.35", "Si1 | -2.92 -0.94 -0.04 | -0.04 -0.01 0.02 | 0.00 0.00 | 3.29 3.29", "Si2 | -0.49 -1.22 1.70 | -0.01 -0.03 0.04 | 0.01 0.00 | 3.29 3.29", "Si3 | 0.40 1.12 -1.84 | 0.03 0.03 0.03 | 0.11 0.00 | 3.20 3.22", "Si4 | 1.91 -0.90 0.00 | -0.03 0.03 0.01 | 0.10 0.00 | 3.21 3.22", "Si5 | 1.85 3.03 1.67 | -0.09 -1.00 -0.88 | 0.00 0.00 | 3.35 3.23", "O1 | 3.35 2.84 1.10 | -0.04 -0.25 -0.21 | 0.00 0.00 | -1.69 -1.68", "O2 | 1.93 4.20 2.81 | -0.18 -0.03 0.37 | 0.00 0.00 | -1.68 -1.61", "Si6 | 2.87 5.29 3.50 | -0.11 -0.05 0.07 | 0.00 0.00 | 3.35 3.30", "O3 | 3.82 5.96 2.38 | -0.09 -0.07 -0.01 | 0.00 0.00 | -1.68 -1.68", "O4 | 1.95 6.42 4.19 | 0.13 0.19 0.01 | 0.00 0.00 | -1.68 -1.69", "O5 | 3.80 4.64 4.64 | 0.08 0.14 0.07 | 0.00 0.00 | -1.68 -1.68"]}, "curves_in_HSE06": {"columns": "x | Q in u½Å | the cell's energy in eV above its own minimum, of C_O–N_O(-2) | of C_O–N_O(-3). Brackets mark a point that the curve leaves out, as one charge's electrons are changing their state there or before it, and a dash one that wasn't obtained.", "points": ["-0.19 | -1.67 | 2.661 | 5.181", "-0.15 | -1.32 | 1.447 | 3.919", "-0.11 | -0.93 | 0.626 | 3.043", "-0.08 | -0.66 | 0.287 | 2.661", "0.00 | 0.00 | 0.000 | 2.253", "0.10 | 0.86 | 0.276 | 2.339", "0.20 | 1.72 | 0.811 | 2.640", "0.30 | 2.58 | 1.316 | 2.868", "0.40 | 3.43 | 1.642 | 2.878", "0.50 | 4.29 | 1.728 | 2.622", "0.60 | 5.15 | 1.593 | 2.127", "0.70 | 6.01 | 1.322 | 1.478", "0.80 | 6.87 | 1.043 | 0.799", "0.90 | 7.73 | 0.920 | 0.241", "1.00 | 8.59 | 1.153 | 0.000", "1.08 | 9.27 | 1.767 | 0.219", "1.13 | 9.70 | 2.410 | 0.632", "1.18 | 10.17 | (3.436) | 1.443", "1.24 | 10.61 | (4.791) | 2.652"]}, "host_crystal": {"primitive_cell_Å": ["4.9192 0.0000 0.0000", "-2.4596 4.2602 0.0000", "0.0000 0.0000 5.4160"], "supercell_matrix": [[-2, 1, 0], [-2, -3, 0], [2, 1, 2]], "nearest_image_Å": 13, "means_over_directions_in_r²SCAN": {"optical_permittivity": 2.4, "static_permittivity": 4.5, "mean_longitudinal_optical_phonon_meV": 124}, "masses_of_one_band_and_valley_in_HSE06": {"electron": {"density_of_states": 0.49, "harmonic_mean": 0.49}, "hole": {"density_of_states": 4.2, "harmonic_mean": 3.0}}}, "notes_on_the_results": {"notes_with_values_in_HSE06_unless_they_name_another_method": ["C_O–N_O(-2) is never the lowest charge (a negative U), by at least 0.39 eV: -1 and -3 are equal at 6.60 eV from the valence band's edge.", "In the search for starts this pair at -2 and -3 lay above its separated parts at every Fermi level, so there it isn't bound, and would last only while they can't move.", "When the lowest C_O–N_O(-3) was given a hole, it relaxed to a state 0.24 eV above the lowest C_O–N_O(-2).", "In HSE06, DD-r²SCAN, HISS and r²SCAN the charge correction of C_O–N_O(-3) is large or fits poorly, so the level is less sure.", "In HSE06, DD-r²SCAN, HISS and r²SCAN a curve has a hump between the minima, so the straight line is a poor path, and its barriers, phonon energies and cross-sections may be far off.", "A level that involves a strongly relaxed state can depend on the cell. "]}, "run_times": ["HSE06 relaxation and search for lower electronic states in our DFT code, 4 runs (144 atoms): 17 to 23 s each on one H100.", "HSE06 in our DFT code: both charges' relaxations, the points of both curves, and the searches for lower electronic states (144 atoms): 231 s on one H100.", "HSE06 relaxation of the perfect supercell, and band edges in the primitive cell, in our DFT code (144 atoms): 15 s on one H200.", "HSE06 electron–phonon couplings with the band edges in our DFT code (144 atoms): 124 s on one H100.", "DD-r²SCAN in our DFT code: both charges' relaxations, the points of both curves, and the searches for lower electronic states (144 atoms): 260 s on one H100.", "DD-r²SCAN relaxation of the perfect supercell, and band edges in the primitive cell, in our DFT code (144 atoms): 14 s on one H200.", "HISS in our DFT code: both charges' relaxations, the points of both curves, and the searches for lower electronic states (144 atoms): 291 s on one H100.", "HISS relaxation of the perfect supercell, and band edges in the primitive cell, in our DFT code (144 atoms): 24 s on one H200.", "r²SCAN in our DFT code: both charges' relaxations, the points of both curves, and the searches for lower electronic states (144 atoms): 862 s on 32 vCPUs (AMD EPYC 9755).", "r²SCAN relaxation of the perfect supercell, and band edges in the primitive cell, in our DFT code (144 atoms): 10 s on 32 vCPUs (AMD EPYC)."]}